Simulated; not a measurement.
{"formula": "C2H8I3NSn", "space_group": "Pna2_1", "property": "electric field gradients and quadrupole couplings", "method": {"name": "r²SCAN+rVV10", "program": "dft", "known_error": "In our tests on 74 crystals, 83 quadrupole couplings of various elements lay typically 10% from the measured ones, and within 25% four times in five, though small ones can be far off."}, "notes": ["The gradients are for atoms at rest. Vzz is the tensor's principal value of largest size. A coupling is the size of eQVzz/h, for the isotope's tabulated quadrupole moment Q (Stone, IAEA, INDC(NDS)-0833, 2021). A site's number counts its element's sites in the structure's order.", "Spin–orbit coupling is left out, which can move the gradients at and beside Sn and I. In our tests it moved some heavy elements' by next to nothing, and Bi's in Bi₂Se₃ by over half.", "Our tests had no ²H, and no ¹⁴N in a molecule. Where water or a CH₃, NH₃ or NH₄ group turns, a measured coupling is an average, and can be far smaller.", "The remaining notes are on the crystal's structure and ground state.", "The gap in r²SCAN+rVV10 is typically 20 to 30% too narrow, by our tests.", "With spin–orbit coupling a gap in r²SCAN+rVV10 is usually too narrow, so it needn't be nearer the real one than the gap without."], "caution": "Some of these results are doubtful; see the notes after them.", "structure": {"cell": {"a": 14.314, "b": 8.693, "c": 8.151}, "sites": [["N", "4a", 0.185, 0.0733, 0], ["H", "4a", 0.0621, 0.9463, 0.0379], ["H", "4a", 0.1081, 0.079, 0.7808], ["H", "4a", 0.1581, 0.1769, 0.0385], ["H", "4a", 0.2077, 0.955, 0.7789], ["H", "4a", 0.1376, 0.9595, 0.2122], ["H", "4a", 0.1678, 0.8371, 0.0434], ["H", "4a", 0.2226, 0.1591, 0.7675], ["H", "4a", 0.2538, 0.0735, 0.0366], ["Sn", "4a", 0.0032, 0.508, 0.1976], ["C", "4a", 0.1807, 0.0661, 0.8178], ["C", "4a", 0.1343, 0.9442, 0.08], ["I", "4a", 0.0766, 0.7565, 0.5061], ["I", "4a", 0.1083, 0.2806, 0.4077], ["I", "4a", 0.1702, 0.4941, 0.9122]], "relaxed_in": "r²SCAN+rVV10", "starting_structure": "a measured one from the Crystallography Open Database"}, "values": {"sites": {"N": {"Vzz_1e21_V_per_m2": -1.13, "asymmetry": 0.96, "isotope": "14N", "quadrupole_coupling_size_MHz": 0.557, "highest_NQR_line_MHz": 0.551}, "H1": {"Vzz_1e21_V_per_m2": 2.7, "asymmetry": 0.09, "isotope": "2H", "quadrupole_coupling_size_MHz": 0.187, "highest_NQR_line_MHz": 0.144}, "H2": {"Vzz_1e21_V_per_m2": 2.75, "asymmetry": 0.08, "isotope": "2H", "quadrupole_coupling_size_MHz": 0.19, "highest_NQR_line_MHz": 0.146}, "H3": {"Vzz_1e21_V_per_m2": 3.0, "asymmetry": 0.01, "isotope": "2H", "quadrupole_coupling_size_MHz": 0.207, "highest_NQR_line_MHz": 0.156}, "H4": {"Vzz_1e21_V_per_m2": 2.72, "asymmetry": 0.08, "isotope": "2H", "quadrupole_coupling_size_MHz": 0.188, "highest_NQR_line_MHz": 0.145}, "H5": {"Vzz_1e21_V_per_m2": 2.72, "asymmetry": 0.09, "isotope": "2H", "quadrupole_coupling_size_MHz": 0.188, "highest_NQR_line_MHz": 0.145}, "H6": {"Vzz_1e21_V_per_m2": 2.69, "asymmetry": 0.09, "isotope": "2H", "quadrupole_coupling_size_MHz": 0.186, "highest_NQR_line_MHz": 0.144}, "H7": {"Vzz_1e21_V_per_m2": 2.76, "asymmetry": 0.08, "isotope": "2H", "quadrupole_coupling_size_MHz": 0.191, "highest_NQR_line_MHz": 0.147}, "H8": {"Vzz_1e21_V_per_m2": 2.99, "asymmetry": 0.02, "isotope": "2H", "quadrupole_coupling_size_MHz": 0.207, "highest_NQR_line_MHz": 0.156}, "Sn": {"Vzz_1e21_V_per_m2": -3.16, "asymmetry": 0.06}, "C1": {"Vzz_1e21_V_per_m2": 4.25, "asymmetry": 0.05}, "C2": {"Vzz_1e21_V_per_m2": 4.33, "asymmetry": 0.04}, "I1": {"Vzz_1e21_V_per_m2": 26.4, "asymmetry": 0.25, "Vzz_axis": "towards a neighbouring Sn", "isotope": "127I", "quadrupole_coupling_size_MHz": 439, "highest_NQR_line_MHz": 130}, "I2": {"Vzz_1e21_V_per_m2": 23.6, "asymmetry": 0.81, "Vzz_axis": "towards a neighbouring Sn", "isotope": "127I", "quadrupole_coupling_size_MHz": 393, "highest_NQR_line_MHz": 107}, "I3": {"Vzz_1e21_V_per_m2": 21.1, "asymmetry": 0.96, "Vzz_axis": "towards a neighbouring Sn", "isotope": "127I", "quadrupole_coupling_size_MHz": 352, "highest_NQR_line_MHz": 93.6}}}, "ground_state": {"method": "r²SCAN+rVV10", "program": "dft", "energy_above_hull_meV_per_atom": 51, "magnetic_order": "none"}, "notes_on_the_results": {"notes": ["By Löwdin's projections, I1's p orbital along the axis of Vzz holds 1.65 electrons, and the two across it 1.88 each on average; I2's p orbital along the axis of Vzz holds 1.66 electrons, and the two across it 1.87 each on average; I3's p orbital along the axis of Vzz holds 1.67 electrons, and the two across it 1.86 each on average. These counts move charge from anions to cations, so they compare only between sites with like neighbours, and to about 0.03 electron. In our tests such counts followed large changes of a gradient, but not always those of about 10%.", "Where the asymmetry is near 1, Vzz's sign and axis say little.", "The remaining notes are on the crystal's structure and ground state.", "The crystal's relaxation moved far from the starting structure.", "The ground state's band edges weren't searched for again with spin–orbit coupling, so its gap with that may be too wide."]}, "run_times": {"this_property": ["r²SCAN+rVV10 single point with electric field gradients (60 atoms, 48 k-points): 39 s on 16 vCPUs (AMD EPYC).", "r²SCAN+rVV10 single point (60 atoms, 48 k-points): 68 s on 16 vCPUs (AMD EPYC).", "Together these used 29 vCPU-minutes."]}}